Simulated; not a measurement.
{"formula": "C22H36CoN6O12", "space_group": "P-1", "property": "band gap", "method": {"name": "HSE06, without phonons or spin–orbit coupling", "program": "dft", "known_error": "In our tests on 44 magnetic insulators of 3d metals, HSE06 missed the measured gap, mostly an edge of absorption, by 0.7 eV on average, and was usually too wide."}, "notes": ["The least direct gap is taken within one spin.", "HSE06's band edges were sought on its k-mesh, at points where the ground state's bands lie at or near their edges, and where its own levels pointed to a narrower gap. So a place that symmetry doesn't fix is usually taken from those bands, and is only rough.", "Excitations within a partly filled d shell can absorb light far below this gap.", "Coordinates of k are in the reciprocal axes of the conventional cell.", "The remaining notes are on the crystal's structure and ground state.", "r²SCAN+rVV10 can choose the wrong magnetic order, or give one to a crystal that really has none."], "caution": "The crystal's structure or ground state is in some doubt; see the notes after the results.", "values": {"band_gap_eV": 3.95, "gap_type": "between opposite spins", "valence_top_at": "zone-boundary point k = (0.5, 0.5, 0.5)", "conduction_bottom_at": "zone-boundary point k = (0, 0, 0.5)", "least_direct_gap_eV": 4.07, "least_direct_gap_at": "near k = (0, 0.33, 0.5)"}, "structure": {"cell": {"a": 7.074, "b": 9.198, "c": 10.976, "alpha": 75.36, "beta": 84.54, "gamma": 68.43}, "sites": [["N", "2i", 0.1409, 0.7531, 0.0466], ["N", "2i", 0.3094, 0.493, 0.1051], ["N", "2i", 0.3815, 0.0171, 0.6297], ["H", "2i", 0.0097, 0.6431, 0.3414], ["H", "2i", 0.0736, 0.5986, 0.7761], ["H", "2i", 0.0641, 0.0929, 0.6303], ["H", "2i", 0.101, 0.5648, 0.5645], ["H", "2i", 0.198, 0.7174, 0.4947], ["H", "2i", 0.18, 0.1067, 0.4783], ["H", "2i", 0.1934, 0.9156, 0.5773], ["H", "2i", 0.2051, 0.4549, 0.3661], ["H", "2i", 0.2565, 0.7789, 0.2558], ["H", "2i", 0.3105, 0.1019, 0.9383], ["H", "2i", 0.3239, 0.2415, 0.6705], ["H", "2i", 0.3609, 0.515, 0.5296], ["H", "2i", 0.3926, 0.9134, 0.9551], ["H", "2i", 0.4032, 0.3842, 0.1622], ["H", "2i", 0.3798, 0.115, 0.2509], ["H", "2i", 0.4265, 0.2224, 0.5176], ["H", "2i", 0.4578, 0.5899, 0.2819], ["H", "2i", 0.4172, 0.8758, 0.3469], ["Co", "1a", 0, 0, 0], ["C", "2i", 0.0143, 0.7877, 0.8409], ["C", "2i", 0.1299, 0.6828, 0.9527], ["C", "2i", 0.1704, 0.5812, 0.366], ["C", "2i", 0.1936, 0.0345, 0.575], ["C", "2i", 0.2097, 0.5954, 0.4955], ["C", "2i", 0.2348, 0.5188, 0.9884], ["C", "2i", 0.251, 0.6352, 0.1378], ["C", "2i", 0.2641, 0.3893, 0.924], ["C", "2i", 0.2952, 0.651, 0.2618], ["C", "2i", 0.4302, 0.1601, 0.6168], ["C", "2i", 0.4875, 0.8804, 0.7081], ["O", "2i", 0.0077, 0.2751, 0.248], ["O", "2i", 0.0632, 0.0656, 0.165], ["O", "2i", 0.1832, 0.4306, 0.8165], ["O", "2i", 0.2774, 0.0115, 0.9242], ["O", "2i", 0.3638, 0.2473, 0.9803], ["O", "2i", 0.446, 0.7561, 0.7327]], "relaxed_in": "r²SCAN+rVV10", "starting_structure": "a measured one from the Crystallography Open Database"}, "ground_state": {"method": "r²SCAN+rVV10", "program": "dft", "energy_above_hull_meV_per_atom": 123, "band_gap_eV": 1.95, "magnetic_order": "ferromagnetic", "kind_of_order_is_decided_in_this_method": false}, "notes_on_the_results": {"notes": ["The valence top is in the minority spin, and the conduction bottom in the other.", "The remaining notes are on the crystal's structure and ground state.", "Its volume ends 8% smaller than in the measured structure from which it began. The calculation leaves out thermal and zero-point expansion.", "The magnetic order is undecided, since the lowest states are too close to rank with confidence. The spins lie 7.1 Å or more apart and hardly couple, so they would be paramagnetic at all but the lowest temperatures."]}, "run_times": {"this_property": ["HSE06 single point with band energies (77 atoms, 18 k-points, bands at 6 k-points, spin-polarised): 95 s on 32 vCPUs (AMD EPYC)."]}}